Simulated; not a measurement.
{"series": "CHCHN*, on the clean faces of conductors", "what_changes": "the face", "about": "These values are gathered from the members' own records, and the series may have further members that aren't given here. A pair of members is compared in the methods that have both. The methods disagree on it if two put it in opposite orders, each by more than any stated margin, and it's otherwise too close to tell if one is within that margin. Signs are counted likewise. A percentage is null where the mean size is within the margin. Agreement between methods doesn't show that they're right.", "quantities": [{"quantity": "the energy of 2 CH4(g) + NH3(g) → CHCHN* + 4.5 H2(g), in eV", "methods_and_checks": ["Plane-wave PAW DFT. rev-vdW-DF2 made the structures and vibrations, from starts that learned potentials proposed, and r²SCAN+rVV10, optB88-vdW and RPBE are single points on those structures. optB88-vdW is close kin to rev-vdW-DF2, so their agreement shows little, and RPBE has no dispersion, so it binds large fragments too weakly. A star marks what is adsorbed. Each fragment is alone in its cell on a clean face, where a film that grows is crowded and rough. Energies are electronic, with no zero-point energy unless they say so. Against 9 binding energies of H, O and small molecules on Ru, Rh and Ir, derived from measurements, the mean absolute error was 0.33 eV (29% of the mean size) in rev-vdW-DF2, 0.49 (43%) in r²SCAN+rVV10, 0.33 (29%) in optB88-vdW and 0.29 (25%) in RPBE. In rev-vdW-DF2, all of them were too strong. RPBE's error is mostly that of NH₃ and two alkanes, which it binds too weakly or not at all. In rev-vdW-DF2, 7 differences between them of over 0.2 eV (0.61 on average) were 25% off, and 100% had the right sign. So rev-vdW-DF2 missed our pass mark (0.2 eV and 25%, with differences under 50% off and 85% right in sign). Trends between faces are barely tested. No measured case had a halogen, a precursor or a large ligand, or was on Mo or a compound."], "members": [{"member": "CoSi₂(110)", "rev-vdW-DF2": 1.89, "r²SCAN+rVV10": 2.09, "optB88-vdW": 1.85, "RPBE": 2.97}, {"member": "NiAl(100)", "rev-vdW-DF2": 0.96, "r²SCAN+rVV10": 1.2, "optB88-vdW": 0.78, "RPBE": 1.9}, {"member": "NiAl(110)", "rev-vdW-DF2": 2.8, "r²SCAN+rVV10": 3.04, "optB88-vdW": 2.74, "RPBE": 3.95}, {"member": "NiSi(010)", "rev-vdW-DF2": 2.07, "r²SCAN+rVV10": 2.24, "optB88-vdW": 2.01, "RPBE": 3.09}, {"member": "NiSi₂(111)", "rev-vdW-DF2": 2.86, "r²SCAN+rVV10": 3.19, "optB88-vdW": 2.73, "RPBE": 3.77}, {"member": "Ni₂Al₃(10-11)", "rev-vdW-DF2": 1.43, "r²SCAN+rVV10": 1.67, "optB88-vdW": 1.24, "RPBE": 2.37}], "agreement": {"margin": 0.05, "all methods but RPBE": {"on_each_member's_sign": {"agree": 6, "disagree": 0}, "on_each_pair's_order": {"agree": 14, "disagree": 0, "too_close_to_tell": 1}}, "all methods": {"on_each_member's_sign": {"agree": 6, "disagree": 0}, "on_each_pair's_order": {"agree": 14, "disagree": 1}}, "r²SCAN+rVV10 against rev-vdW-DF2": {"on_each_member's_sign": {"agree": 6, "disagree": 0}, "on_each_pair's_order": {"agree": 15, "disagree": 0}, "mean_difference": 0.237, "mean_absolute_difference_as_percent_of_the_mean_size": 11.8, "mean_absolute_difference_in_changes_between_members_as_percent_of_their_mean_size": 6.7}, "optB88-vdW against rev-vdW-DF2": {"on_each_member's_sign": {"agree": 6, "disagree": 0}, "on_each_pair's_order": {"agree": 14, "disagree": 0, "too_close_to_tell": 1}, "mean_difference": -0.11, "mean_absolute_difference_as_percent_of_the_mean_size": 5.5, "mean_absolute_difference_in_changes_between_members_as_percent_of_their_mean_size": 8.6}, "RPBE against rev-vdW-DF2": {"on_each_member's_sign": {"agree": 6, "disagree": 0}, "on_each_pair's_order": {"agree": 14, "disagree": 1}, "mean_difference": 1.01, "mean_absolute_difference_as_percent_of_the_mean_size": 50.3, "mean_absolute_difference_in_changes_between_members_as_percent_of_their_mean_size": 12.3}}}]}